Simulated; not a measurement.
{"property": "hyperfine couplings of a paramagnetic defect, as ESR and ENDOR would see them", "host": "rutile GeO₂", "formula": "GeO2", "defect": "Co on a site of Ge", "symbol": "Co_Ge", "charge": 0, "spin_S": "1/2", "method": "Every coupling is calculated by DFT, and not measured, in the plane-wave PAW program VASP 6.6.1 (a patched build), with the tensors as in Szász, Hornos, Marsman and Gali (Phys. Rev. B 88, 075202). Each is under its method's name: the screened hybrid HSE06; DD-PBE0, an unscreened hybrid with a share of 1/ε∞ = 0.249 of exact exchange (with ε∞ from r²SCAN in our DFT code); the meta-GGA r²SCAN; or the GGA PBEsol. With less exact exchange a trapped carrier tends to spread further. The cell has 144 sites, on r²SCAN's lattice from our DFT code, with the Γ point alone, a cutoff of 400 eV and the PAW files Co_pv, Ge_d_GW and O. The starting structure and the spin came from an earlier search over sites, shapes and spins, in r²SCAN and HSE06 in our DFT code. HSE06 relaxed it at that spin, aiming at forces under 0.05 eV/Å. Each method was then made self-consistent at that one structure and spin, from HSE06's orbitals. The contact term includes VASP's perturbative term for the core's polarisation at Co and O, which VASP finds with a GGA's potential in every method. It leaves out the frozen core's polarisation at Ge. The calculation is scalar-relativistic, with no spin–orbit coupling, and so has no g shift and no orbital term. It has no vibrations either. Nuclear spins, moments and abundances are from EasySpin's table, after Stone (IAEA INDC(NDS)-0658 and 0650).", "lab_check": "For transition-metal guests' own nuclei, the method missed its check against 28 measured couplings: HSE06's median error in a coupling's size was 39%, with 8 within 30%. DD-PBE0's was 39%, r²SCAN's 51% and PBEsol's 48%. Even the 16 d³ and d⁵ ions of V to Fe, which have little orbital moment, were all too small in size in HSE06, by 30 to 57%. The 5 d⁷ and d⁸ ions of Co, Ni and Cu, whose orbital term is left out, were all too large, by 15 to 216%. For nuclei other than transition-metal guests' own, the method passed its check against 73 measured couplings of 45 centres: HSE06's median error in a coupling's size was 7%, with 65 within 30%. DD-PBE0's was 7%, r²SCAN's 10% and PBEsol's 19%. HSE06's median error in 16 measured quadrupole couplings' sizes was 8%, and 58 of 71 centres had the point group of their source's model. Signs weren't checked, and many of the measured values were read from abstracts or from others' tables. Another 8 measured centres have no finished calculation.", "known_error": "In tests in HSE06 on a few centres, the largest coupling of the atom with the most spin changed by up to 7% in a cell twice as large (5 centres, in SiC, AlN, Si₃N₄ and HfO₂), by up to 3% with a higher cutoff and finer grids (9 centres), and by under 1% when relaxed further (10). In the first two of those tests, weaker couplings changed by up to 11% and 6%. All of those were at the Γ point. For five more centres in smaller cells of InGaZnO₄, In₂O₃ and ZnO, three of them at a mean-value point, the higher cutoff and finer grids changed none by over 4%. In narrower gaps the spin reaches further, and the errors are larger: for Se⁺ in Si, in PBEsol, 512 sites on a mesh changed the nearest Si's coupling by about 20%, and a weaker one by over a factor of two. Each PAW file was tested on a few small radicals or free ions, against all-electron X2C in PySCF in the same functional, with the coupling's operator by our own code. Each isotope below has VASP's error in a for the worst test with s-like spin, and for the worst with pure p or d spin, whose a comes from polarisation alone, where there was such a test. Those errors are percentages of the all-electron HSE06 value, and a positive one lies on the side away from zero. With p or d spin, much of r²SCAN's and PBEsol's difference from HSE06 in a is this error in the core's treatment, so b and the atoms' spins compare the functionals more fairly. The field gradients weren't tested in that way. Quadrupole couplings of B, Zn, Ga, Ge and In may be somewhat off. Searching 47 defects again, with three times the random moves, found a state that was over 0.1 eV lower at 5 of their 154 stable charges (3%), all in oxides.", "definitions": "Couplings are for H = S·A·I, with the state's whole spin S, and include the sign of the isotope's magnetic moment. The isotropic part a is the contact term. The axial part b is half of the dipolar principal value of largest size, so an axial tensor has a + 2b along its axis and a − b across it. At g = 2, 28.0 MHz splits a line by 1 mT. Vzz is the electric field gradient's principal value of largest size, and η is |Vxx − Vyy|/|Vzz|. In the methods other than HSE06, b and Vzz are from the principal values whose axes lie nearest to HSE06's. An atom's spin is the net spin, in electrons, of all the space that is nearer to it than to any other atom, so a vacancy's is shared among its neighbours. The parts by angular momentum are those within its PAW sphere, which misses much of a diffuse orbital and can take in some of a neighbour's. Places are in Å from the defect's middle. They and the axes are in the Cartesian frame of the primitive cell below. A small v is a vacancy.", "notes": ["Spin lies in the d shell of Co. Except in high-spin d⁵ and octahedral d³, the missing orbital term can change its couplings by up to a factor of three, or even their sign."], "structure_in_HSE06": {"in_words": "One Co lies on a 6-fold site of Ge, with 6 O at 1.87 Å.", "atoms_as_element_x_y_z_spin": ["Co 0.00 0.00 0.00 1.00", "O 0.85 0.85 1.43 -0.01", "O -0.85 -0.85 1.43 -0.01", "O -0.85 -0.85 -1.43 -0.01", "O 0.85 0.85 -1.43 -0.01", "O 1.32 -1.32 0.00 0.02", "O -1.32 1.32 0.00 0.02"]}, "spin_on_all_atoms_by_element": {"HSE06": {"Co": 1.0, "Ge": 0.0, "O": 0.0}, "DD-PBE0": {"Co": 1.0, "Ge": 0.0, "O": 0.0}, "r²SCAN": {"Co": 0.8, "Ge": -0.01, "O": 0.21}, "PBEsol": {"Co": 0.69, "Ge": -0.01, "O": 0.32}}, "isotopes": {"⁵⁹Co": {"I": "7/2", "γ/2π_MHz/T": 10.077, "Q_barn": 0.42, "natural_abundance_percent": 100.0, "tests_on_radicals": {"with pure d spin": {"all_electron_a_in_HSE06_MHz": -307, "VASP's_error_percent": {"HSE06": 6, "r²SCAN": 34, "PBEsol": 7}}}}, "¹⁷O": {"I": "5/2", "γ/2π_MHz/T": -5.774, "Q_barn": -0.0256, "natural_abundance_percent": 0.038, "tests_on_radicals": {"with s-like spin": {"all_electron_a_in_HSE06_MHz": -275, "VASP's_error_percent": {"HSE06": 3, "r²SCAN": 15, "PBEsol": 6}}, "with pure p spin": {"all_electron_a_in_HSE06_MHz": -58.8, "VASP's_error_percent": {"HSE06": 5, "r²SCAN": 69, "PBEsol": 19}}, "VASP's_error_in_b_in_HSE06_percent": 2}}, "⁷³Ge": {"I": "9/2", "γ/2π_MHz/T": -1.49, "Q_barn": -0.19, "natural_abundance_percent": 7.73, "tests_on_radicals": {"with s-like spin": {"all_electron_a_in_HSE06_MHz": -209, "VASP's_error_percent": {"HSE06": -3, "r²SCAN": -4, "PBEsol": 0}}, "with pure p spin": {"all_electron_a_in_HSE06_MHz": -60.2, "VASP's_error_percent": {"HSE06": -12, "r²SCAN": -18, "PBEsol": 1}}, "VASP's_error_in_b_in_HSE06_percent": -1}}}, "about_the_shells": "No symmetry was imposed on the runs. The approximate point group has those of the crystal's operations that keep the nearby atoms within 0.07 Å (0.2 Å in a flexible network, if its bonds match), and the main spins and their couplings within 15%, in HSE06 or on a mesh if one was run. Spins and tensors are averaged over it, since the supercell and its k-point often have less symmetry than the defect. Where they split like nuclei by more than that, the group found is too low. A shell is the nuclei of one element that lie about as far from the defect's middle and whose principal values match within about 5% of the largest, by symmetry or by chance. Its values are their mean, and its place, neighbours and axis are those of one of them. Only the defect's own atoms, those with the most spin and the most strongly coupled are given, and none that lies nearly as close to the defect's image in the next cell. The values are for one frozen structure, whose spin can be gathered on fewer atoms than ESR finds. A real centre that hops or tunnels between like distortions shows their average, and one on another of the host's sites may differ.", "approximate_point_group": "D2h", "shells": [{"nucleus": "⁵⁹Co", "count": 1, "role": "the defect's own and the one with the most spin in HSE06", "place_Å": "0.00 0.00 0.00", "neighbours": "6 O at 1.87 Å", "spin_on_each_atom": {"HSE06": 1.005, "DD-PBE0": 1.002, "r²SCAN": 0.801, "PBEsol": 0.685}, "spin_in_its_sphere_in_HSE06": {"s": 0.005, "p": 0.013, "d": 0.981}, "isotropic_a_MHz": {"HSE06": -116, "DD-PBE0": -117, "r²SCAN": -105, "PBEsol": -104}, "core's_part_of_a_in_HSE06_MHz": -263, "axial_b_MHz": {"HSE06": -149, "DD-PBE0": -149, "r²SCAN": -111, "PBEsol": -132}, "principal_values_in_HSE06_MHz": [-414, 49.7, 15.3], "axis_of_b_in_HSE06": "0.00 0.00 1.00", "quadrupole_coupling_eQVzz/h_MHz": {"HSE06": -147, "DD-PBE0": -147, "r²SCAN": -124, "PBEsol": -113}, "η_in_HSE06": 0.3}, {"nucleus": "¹⁷O", "count": 2, "place_Å": "-1.32 1.32 0.00", "from_the_nearest_atom_with_the_most_spin_Å": 1.87, "neighbours": "1 Co at 1.87 Å and 2 Ge at 1.89 Å", "spin_on_each_atom": {"HSE06": 0.023, "DD-PBE0": 0.024, "r²SCAN": 0.051, "PBEsol": 0.057}, "spin_in_its_sphere_in_HSE06": {"p": 0.018}, "isotropic_a_MHz": {"HSE06": -1.89, "DD-PBE0": -1.78, "r²SCAN": -4.59, "PBEsol": -1.99}, "core's_part_of_a_in_HSE06_MHz": 3.41, "axial_b_MHz": {"HSE06": -10.7, "DD-PBE0": -10.7, "r²SCAN": -11.2, "PBEsol": -10.8}, "principal_values_in_HSE06_MHz": [-23.3, 14.0, 3.58], "axis_of_b_in_HSE06": "0.71 0.71 0.00", "quadrupole_coupling_eQVzz/h_MHz": {"HSE06": 8.19, "DD-PBE0": 8.17, "r²SCAN": 7.69, "PBEsol": 7.66}, "η_in_HSE06": 0.45}, {"nucleus": "¹⁷O", "count": 4, "place_Å": "-0.85 -0.85 -1.43", "from_the_nearest_atom_with_the_most_spin_Å": 1.87, "neighbours": "2 Ge at 1.86 to 1.91 Å and 1 Co at 1.87 Å", "spin_on_each_atom": {"HSE06": -0.009, "DD-PBE0": -0.009, "r²SCAN": 0.019, "PBEsol": 0.036}, "spin_in_its_sphere_in_HSE06": {"p": -0.009}, "isotropic_a_MHz": {"HSE06": -1.14, "DD-PBE0": -1.05, "r²SCAN": -2.35, "PBEsol": -2.43}, "core's_part_of_a_in_HSE06_MHz": -1.23, "axial_b_MHz": {"HSE06": 6.49, "DD-PBE0": 6.44, "r²SCAN": 5.2, "PBEsol": 5.04}, "principal_values_in_HSE06_MHz": [-14.0, 11.8, -1.25], "quadrupole_coupling_eQVzz/h_MHz": {"HSE06": 8.85, "DD-PBE0": 8.83, "r²SCAN": 8.3, "PBEsol": 8.01}, "η_in_HSE06": 0.27}, {"nucleus": "¹⁷O", "count": 2, "place_Å": "3.04 -3.04 0.00", "from_the_nearest_atom_with_the_most_spin_Å": 4.3, "neighbours": "3 Ge at 1.87 to 1.94 Å", "spin_on_each_atom": {"HSE06": -0.004, "DD-PBE0": -0.004, "r²SCAN": -0.002, "PBEsol": -0.001}, "spin_in_its_sphere_in_HSE06": {"p": -0.004}, "isotropic_a_MHz": {"HSE06": 0.46, "DD-PBE0": 0.46, "r²SCAN": 0.77, "PBEsol": 0.37}, "core's_part_of_a_in_HSE06_MHz": -0.7, "axial_b_MHz": {"HSE06": 0.76, "DD-PBE0": 0.75, "r²SCAN": 0.45, "PBEsol": 0.39}, "principal_values_in_HSE06_MHz": [1.98, -0.49, -0.11], "axis_of_b_in_HSE06": "0.71 -0.71 0.00", "quadrupole_coupling_eQVzz/h_MHz": {"HSE06": 8.26, "DD-PBE0": 8.24, "r²SCAN": 8.07, "PBEsol": 8.0}, "η_in_HSE06": 0.14}, {"nucleus": "¹⁷O", "count": 8, "place_Å": "3.55 -0.85 -1.43", "from_the_nearest_atom_with_the_most_spin_Å": 3.92, "neighbours": "3 Ge at 1.88 to 1.91 Å", "spin_on_each_atom": {"HSE06": 0.001, "DD-PBE0": 0.001, "r²SCAN": 0.003, "PBEsol": 0.003}, "spin_in_its_sphere_in_HSE06": {"p": 0.001}, "isotropic_a_MHz": {"HSE06": -0.42, "DD-PBE0": -0.42, "r²SCAN": -0.42, "PBEsol": -0.16}, "core's_part_of_a_in_HSE06_MHz": 0.18, "axial_b_MHz": {"HSE06": -0.41, "DD-PBE0": -0.41, "r²SCAN": -0.62, "PBEsol": -0.65}, "principal_values_in_HSE06_MHz": [-1.24, -0.01, 0.0], "axis_of_b_in_HSE06": "0.90 -0.22 -0.39", "quadrupole_coupling_eQVzz/h_MHz": {"HSE06": 8.03, "DD-PBE0": 8.02, "r²SCAN": 7.83, "PBEsol": 7.79}, "η_in_HSE06": 0.09}, {"nucleus": "¹⁷O", "count": 4, "place_Å": "3.06 1.35 0.00", "from_the_nearest_atom_with_the_most_spin_Å": 3.35, "neighbours": "3 Ge at 1.87 to 1.91 Å", "spin_on_each_atom": {"HSE06": 0.0, "DD-PBE0": 0.0, "r²SCAN": 0.002, "PBEsol": 0.004}, "isotropic_a_MHz": {"HSE06": -0.27, "DD-PBE0": -0.26, "r²SCAN": -0.39, "PBEsol": -0.33}, "core's_part_of_a_in_HSE06_MHz": 0.07, "axial_b_MHz": {"HSE06": -0.42, "DD-PBE0": -0.42, "r²SCAN": -0.69, "PBEsol": -1.05}, "principal_values_in_HSE06_MHz": [-1.1, 0.21, 0.09], "axis_of_b_in_HSE06": "0.92 0.40 0.00", "quadrupole_coupling_eQVzz/h_MHz": {"HSE06": 8.06, "DD-PBE0": 8.05, "r²SCAN": 7.85, "PBEsol": 7.77}, "η_in_HSE06": 0.08}, {"nucleus": "⁷³Ge", "count": 4, "place_Å": "2.20 2.20 -1.43", "from_the_nearest_atom_with_the_most_spin_Å": 3.42, "neighbours": "6 O at 1.87 to 1.92 Å", "spin_on_each_atom": {"HSE06": 0.0, "DD-PBE0": 0.0, "r²SCAN": 0.0, "PBEsol": -0.001}, "isotropic_a_MHz": {"HSE06": -0.91, "DD-PBE0": -0.91, "r²SCAN": -0.16, "PBEsol": 0.69}, "axial_b_MHz": {"HSE06": -0.05, "DD-PBE0": -0.05, "r²SCAN": -0.05, "PBEsol": -0.04}, "principal_values_in_HSE06_MHz": [-1.02, -0.86, -0.86], "axis_of_b_in_HSE06": "0.62 0.62 -0.49", "quadrupole_coupling_eQVzz/h_MHz": {"HSE06": 18.1, "DD-PBE0": 18.1, "r²SCAN": 16.6, "PBEsol": 16.1}, "η_in_HSE06": 0.78}, {"nucleus": "¹⁷O", "count": 4, "place_Å": "-1.35 1.35 2.88", "from_the_nearest_atom_with_the_most_spin_Å": 3.46, "neighbours": "3 Ge at 1.86 to 1.91 Å", "spin_on_each_atom": {"HSE06": 0.0, "DD-PBE0": 0.0, "r²SCAN": 0.001, "PBEsol": 0.003}, "isotropic_a_MHz": {"HSE06": 0.36, "DD-PBE0": 0.35, "r²SCAN": 0.68, "PBEsol": 0.85}, "core's_part_of_a_in_HSE06_MHz": 0.05, "axial_b_MHz": {"HSE06": 0.27, "DD-PBE0": 0.27, "r²SCAN": 0.39, "PBEsol": 0.45}, "principal_values_in_HSE06_MHz": [0.89, 0.28, -0.1], "axis_of_b_in_HSE06": "0.61 -0.61 0.51", "quadrupole_coupling_eQVzz/h_MHz": {"HSE06": 7.92, "DD-PBE0": 7.91, "r²SCAN": 7.71, "PBEsol": 7.63}, "η_in_HSE06": 0.05}], "agreement_between_methods": {"about": "Each is against HSE06. The overlap is 1 − Σ|s − s′|/Σ(|s| + |s′|) over all atoms, and is 1 where their spins are the same. The counts and the mean are over the shells above that have a principal value of 5 MHz or more in HSE06, and the mean is of the changes' sizes, in the principal value whose axis lies nearest to that of HSE06's largest. DD-PBE0 has nearly HSE06's share of exact exchange in this host, so their agreement is little test.", "DD-PBE0": {"overlap_of_the_atoms'_spins": 1.0, "shells_with_the_same_sign_of_a": "3 of 3", "same_strongest_shell": true, "mean_change_in_the_largest_principal_value_percent": 1}, "r²SCAN": {"overlap_of_the_atoms'_spins": 0.81, "shells_with_the_same_sign_of_a": "3 of 3", "same_strongest_shell": true, "mean_change_in_the_largest_principal_value_percent": 19}, "PBEsol": {"overlap_of_the_atoms'_spins": 0.7, "shells_with_the_same_sign_of_a": "3 of 3", "same_strongest_shell": true, "mean_change_in_the_largest_principal_value_percent": 16}}, "host_crystal": {"space_group": "P4_2/mnm", "primitive_cell_Å": ["0.0000 0.0000 2.8701", "4.4116 0.0000 0.0000", "0.0000 4.4116 0.0000"], "supercell_matrix": [[3, 0, 2], [-3, 2, 0], [-3, 0, 2]], "nearest_image_Å": 12.3}, "run_times": ["a rough start in PBEsol or PBEsol+U, an HSE06 relaxation, and the couplings in HSE06 and then in the three other methods, in VASP (144 atoms): 10,766 s on 16 vCPUs (AMD EPYC)."]}